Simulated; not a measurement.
{"formula": "Ba2RuAgN", "space_group": "P4/mmm", "property": "orbital make-up of the electronic states", "method": {"name": "r²SCAN+rVV10, with Löwdin's projections of the states", "program": "our DFT code", "known_error": "In our tests on 61 crystals, our DFT code and VASP agreed within 0.05 eV on a centre and 1 point on a share nine times in ten, but another choice of orbitals often changes a share by 10 to 60% of itself, and typically moves a centre by 0.1 eV, or by 0.3 for an early metal's d and 0.7 for a metal's p."}, "notes": ["Our DFT code projects the states on free atoms' orbitals, made orthogonal by Löwdin's method, and our own script averages over energy, so counts and shares are approximate.", "A shell's centre is the mean energy of the middle 80% of its filled states, over all its element's atoms, and its marks are the means around their 10% and 90% points. Its count includes its share of the bonds, so a formally empty shell has one too.", "What a shell has below the lowest energy that is counted, as in the 2s bands of N, O and F, is left out, so its count can be short.", "Energies are from the Fermi level, and states are counted down to −12 eV, or −17 for Ba 5p. A shell may have gaps between its marks, so its centre is a mean and needn't be a level. Weight in a distant band can pull a mark far out, and the centre too.", "Densities of states are of both spins, and are converged to about 5%, except beside narrow peaks and in dips. Those at the Fermi level are averaged over about 0.1 eV, so beside a steep edge they take in its tail.", "The rest of the states lies in shells that aren't named, such as most elements' outer s, or in no orbital, as between the atoms. Most metals' empty p shells aren't projected on, so their neighbours' counts and shares take in part of that weight.", "The empty d shell of Ba is projected on for the shares, and not for the counts.", "The d shell of Ba is wide enough to take in part of the neighbours' states, so its weight at the Fermi level can be too high.", "These states are calculated without spin–orbit coupling, which would split Ba 5p."], "structure": {"cell": {"a": 5.741, "c": 3.784}, "sites": [["Ba", "2e", 0, 0.5, 0.5], ["Ru", "1a", 0, 0, 0], ["Ag", "1c", 0.5, 0.5, 0], ["N", "1b", 0, 0, 0.5]], "relaxed_in": "r²SCAN+rVV10", "starting_structure": "a calculated one from the Alexandria database"}, "values": {"filled_shells": {"Ba 5p": {"electrons_per_atom": 6.0, "centre_eV": -13.52, "lower_mark_eV": -14.1, "upper_mark_eV": -12.8}, "Ru 4d": {"electrons_per_atom": 7.2, "centre_eV": -1.74, "lower_mark_eV": -4.8, "upper_mark_eV": -0.7}, "Ag 4d": {"electrons_per_atom": 9.9, "centre_eV": -4.86, "lower_mark_eV": -5.0, "upper_mark_eV": -4.7}, "N 2p": {"electrons_per_atom": 4.2, "centre_eV": -3.95, "lower_mark_eV": -5.9, "upper_mark_eV": -1.8}}, "states_at_the_fermi_level_per_eV_per_atom": 0.41, "mean_states_per_eV_per_atom_in_ranges_from_the_fermi_level": {"−1.5 to 0 eV": 0.93, "−0.3 to 0 eV": 0.36, "0 to 0.3 eV": 0.43, "0 to 1.5 eV": 0.47}, "shares_at_the_fermi_level_percent": {"Ba 5d": 46, "Ru 4d": 29, "N 2p": 10, "Ag 4d": 1, "the rest": 13}, "states_at_the_fermi_level_per_eV_per_atom_of_its_element": {"Ba 5d": 0.47, "Ru 4d": 0.6, "Ag 4d": 0.015, "N 2p": 0.21}}, "ground_state": {"method": "r²SCAN+rVV10", "program": "our DFT code", "energy_above_hull_meV_per_atom": 50, "magnetic_order": "none"}, "notes_on_the_results": {"notes": ["Within 1.5 eV of the Fermi level the density of states, per eV and atom and averaged over about 0.1 eV, is highest (1.91) at −1.20 eV. It stays above half of that from −1.53 to −0.83 eV, which reaches beyond those 1.5 eV. Within 1.5 eV of the Fermi level it is lowest (0.33) at −0.40 eV."]}, "run_times": {"this_property": ["Our DFT code, r²SCAN+rVV10 single point with density of states, 2 runs (5 atoms, 324 k-points, 2,448-point k-mesh for the density of states): 27 to 32 s each on 4 vCPUs (AMD EPYC).", "Of these, the runs added for the analysis of the shells (methods run: r²SCAN+rVV10) used 1.8 vCPU-minutes.", "Of these, the runs added for the analysis of the Fermi level (methods run: r²SCAN+rVV10) used 2.1 vCPU-minutes.", "A calculation may also rest on runs that weren't added for it."]}}